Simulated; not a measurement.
{"formula": "Na3MnCr2Se6", "space_group": "C2/m", "property": "electric field gradients and quadrupole couplings", "method": {"name": "r²SCAN", "program": "dft", "known_error": "In our tests on 74 crystals, none a known magnet or with a U, 83 quadrupole couplings lay typically 10% from the measured ones, but small ones can be far off, and in four salts with nearly degenerate d orbitals Fe's Mössbauer splittings were mostly 1.6 to 3 times too large."}, "notes": ["The gradients are for atoms at rest. Vzz is the tensor's principal value of largest size. A coupling is the size of eQVzz/h, for the isotope's tabulated quadrupole moment Q (Stone, IAEA, INDC(NDS)-0833, 2021). A site's number counts its element's sites in the structure's order.", "The gradients are those of the magnetic state, whose order, uneven filling of the orbitals or slight distortion can give a site a gradient or an asymmetry that the structure's symmetry forbids. Where it makes a site's atoms differ, the largest is given. An NQR line leaves out the hyperfine field of that order, which would split it.", "The remaining notes are on the crystal's structure and ground state.", "Without a U, r²SCAN can turn an insulating sulfide or selenide with moments into a metal, as r²SCAN did GaV₄S₈ in our tests, though most such metals had no gap in HSE06 either.", "r²SCAN can give a metal moments that are too large, or that the real one lacks, and can choose the wrong order."], "caution": "Some of these results are doubtful; see the notes after them.", "values": {"sites": {"Na1": {"Vzz_1e21_V_per_m2": -0.66, "asymmetry": 0.33, "Vzz_axis": "at 16° to its shortest bond (to Se)", "isotope": "23Na", "quadrupole_coupling_size_MHz": 1.67, "highest_NQR_line_MHz": 0.85}, "Na2": {"Vzz_1e21_V_per_m2": -0.32, "asymmetry": 0.37, "Vzz_axis": "at 43° to its shortest bond (to Se)", "isotope": "23Na", "quadrupole_coupling_size_MHz": 0.813, "highest_NQR_line_MHz": 0.416}, "Mn": {"Vzz_1e21_V_per_m2": -2.23, "asymmetry": 0.36, "isotope": "55Mn", "quadrupole_coupling_size_MHz": 17.8, "highest_NQR_line_MHz": 5.2}, "Cr": {"Vzz_1e21_V_per_m2": 0.88, "asymmetry": 0.59, "isotope": "53Cr", "quadrupole_coupling_size_MHz": 3.18, "highest_NQR_line_MHz": 1.68}, "Se1": {"Vzz_1e21_V_per_m2": -4.86, "asymmetry": 0.67}, "Se2": {"Vzz_1e21_V_per_m2": 4.46, "asymmetry": 0.9}}}, "structure": {"cell": {"a": 6.58, "b": 11.271, "c": 7.146, "beta": 108.32}, "sites": [["Na", "2a", 0, 0, 0], ["Na", "4g", 0, 0.336, 0], ["Mn", "2d", 0, 0.5, 0.5], ["Cr", "4h", 0, 0.1658, 0.5], ["Se", "4i", 0.2246, 0, 0.7104], ["Se", "8j", 0.2356, 0.3325, 0.7007]], "relaxed_in": "r²SCAN", "starting_structure": "a calculated one from the Alexandria database"}, "ground_state": {"method": "r²SCAN", "program": "dft", "energy_above_hull_meV_per_atom": 9, "magnetic_order": "ferromagnetic", "kind_of_order_is_decided_in_this_method": false}, "notes_on_the_results": {"notes": ["At Mn, Cr, Se1 and Se2, a coarser mesh of k-points may change the gradient by up to a quarter, or by 0.04 × 10²¹ V/m² where it is small.", "Where the asymmetry is near 1, Vzz's sign and axis say little.", "The remaining notes are on the crystal's structure and ground state.", "The magnetic order is undecided, since the lowest states are too close to rank with confidence.", "The ground state's Fermi level lies about 0.5 eV below a gap of about 0.5 eV, with 1 hole between them for every 12 atoms."]}, "run_times": {"this_property": ["r²SCAN single point with electric field gradients, 2 runs (12 atoms, spin-polarised): 77 s (360 k-points) and 3.5 min (800 k-points) on 16 vCPUs (Intel Xeon)."]}}